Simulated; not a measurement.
{"formula": "Rb2ThF6", "space_group": "P-62m", "property": "Pockels effect", "method": {"name": "r²SCAN perturbation theory for χ⁽²⁾, the Raman tensors, the Born charges and the vibrations at Γ, in a clamped cell at 0 K and at low optical frequency", "program": "The DFT code, with our own scripts for combining those by Veithen, Gonze and Ghosez's formula", "known_error": "In our tests on ten bulk crystals with gaps over 1.5 eV in r²SCAN, a main entry was typically 16% from the measured one and 0.6 to 1.3 times it, but three or four times off against films of AlN and GaN, and other entries were rougher."}, "notes": ["r is in Voigt's notation, with x along a and z along c. Symmetry gives the entries that aren't listed, and all change sign in the inverted crystal.", "Each largest value is over all polarisations of the light and directions of the field. The field's sense, which isn't given, is the one that makes r positive, and its parts' signs follow that.", "A field E changes the refractive index n by −n³rE/2.", "The tests that give the known error had no compound of Th.", "The values leave out spin–orbit coupling.", "The remaining notes are on the crystal's structure and ground state.", "The gap of a halide in r²SCAN is typically 25 to 35% too narrow, by our tests."], "values": {"largest_r_pm_per_V": 1.12, "largest_n3r_pm_per_V": 3.79, "largest_n3r_over_the_permittivity_along_the_field_pm_per_V": 0.64, "of_the_largest_r": {"light_polarised": "along a", "field": "along a", "electrons_part_pm_per_V": 0.36, "ions_part_pm_per_V": 0.75, "clamped_permittivity_along_the_field": 5.88, "vibrations_that_give_most": [{"frequency_cm-1": 117, "part_pm_per_V": 0.39, "kinetic_energy": "66% on Rb, 22% on Th and 11% on F"}, {"frequency_cm-1": 167, "part_pm_per_V": 0.34, "kinetic_energy": "90% on F"}, {"frequency_cm-1": 332, "part_pm_per_V": 0.29, "kinetic_energy": "90% on F"}]}, "r_pm_per_V": {"r11": 1.12}, "electrons_parts_pm_per_V": {"r11": 0.36}, "ions_parts_pm_per_V": {"r11": 0.75}, "refractive_indices_for_light_polarised": {"across c": 1.503, "along c": 1.533}}, "structure": {"cell": {"a": 6.854, "c": 3.837}, "sites": [["Rb", "2c", "1/3", "2/3", 0], ["Th", "1b", 0, 0, 0.5], ["F", "3f", 0.2201, 0, 0], ["F", "3g", 0.6657, 0, 0.5]], "relaxed_in": "r²SCAN", "starting_structure": "a measured one from the Crystallography Open Database"}, "ground_state": {"method": "r²SCAN", "program": "dft", "energy_above_hull_meV_per_atom": 0, "magnetic_order": "none"}, "notes_on_the_results": {"notes": ["The electrons' response keeps r²SCAN's own gap, which is about 7.2 eV on its k-mesh, though a mesh can miss the band edges. The cell is clamped, as above its acoustic resonances, so the part that a piezoelectric strain adds is left out.", "The product n³r is largest for about the same light and field as r.", "The ratio of n³r to the clamped permittivity along the field is largest for about the same light and field as r."]}, "run_times": {"this_property": ["r²SCAN DFPT Raman tensors and χ⁽²⁾ with their ground state (9 atoms, 36 k-points, 45-point k-mesh for the density and further k-points of its own for the field's response): 22 s on 16 vCPUs (AMD EPYC).", "r²SCAN DFPT Γ-point phonons, permittivity and Born charges with their ground state (9 atoms, 96 k-points, further k-points of its own for the field's response): 19 s on 16 vCPUs (AMD EPYC).", "Together these used 11 vCPU-minutes."]}}